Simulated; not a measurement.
{"formula": "La5W2O12", "space_group": "C2/m", "property": "a calculation that gave no result", "of": {"calculation": "the dielectric response"}, "method": {"name": "the dielectric response, for the crystal as relaxed in r²SCAN+U (U = 3 eV on W)", "program": "dft"}, "notes": ["Perturbation theory here doesn't take r²SCAN+U with spin. So this calculation moves atoms for the vibrations and the Born charges, and takes the electronic permittivity from HSE06, or failing that from PBEsol. It also repeats the whole in PBEsol, for comparison.", "The remaining notes are on the crystal's structure and ground state.", "A U works against bonds between atoms of Mo or W, and favours moments in their place. There are such bonds in this crystal, whose energy above the hull may therefore be much too high, unless the competing phases have them too.", "r²SCAN+U can choose the wrong magnetic order, or give one to a crystal that really has none."], "caution": "The crystal's structure or ground state is in some doubt; see the notes after the results.", "structure": {"cell": {"a": 12.998, "b": 5.899, "c": 8.003, "beta": 107.92}, "sites": [["La", "2a", 0, 0, 0], ["La", "4i", 0.3106, 0, 0.1433], ["La", "4i", 0.3135, 0, 0.671], ["W", "4h", 0, 0.2149, 0.5], ["O", "4i", 0.0017, 0, 0.6963], ["O", "4i", 0.4998, 0, 0.335], ["O", "8j", 0.1572, 0.2512, 0.0798], ["O", "8j", 0.1555, 0.2503, 0.5754]], "relaxed_in": "r²SCAN+U (U = 3 eV on W)", "starting_structure": "a calculated one from the Alexandria database"}, "ground_state": {"method": "r²SCAN+U", "program": "dft", "energy_above_hull_meV_per_atom": 29, "magnetic_order": "ferromagnetic", "kind_of_order_is_decided_in_this_method": false}, "notes_on_the_results": {"notes": ["The electrons changed their state as the atoms were moved, so the forces give no frequencies.", "The remaining notes are on the crystal's structure and ground state.", "The lowest calculated mixture of competing phases rests on the fitted energy of W, with which that metal's compounds are usually off by 0.1 eV for each of its atoms, and seldom by over 0.3. Alloys and other metal-rich compounds of W are left out in r²SCAN+U, and one of them might lower the mixture.", "The magnetic order is undecided, since the lowest states are too close to rank with confidence.", "The gap depends on the order: in r²SCAN+U and on the same k-points, another state, with opposed spins and no net moment, has a gap that is 0.10 eV wider.", "Where a spin is spread over several atoms, as here, the gap in r²SCAN+U was mostly from a tenth to nearly all of HSE06's in our tests."]}, "run_times": {"this_calculation": ["r²SCAN+U finite-difference Γ-point phonons with their ground state, stopped by an error (19 atoms, 96 k-points, spin-polarised): 17 min on 16 vCPUs (AMD EPYC)."]}}